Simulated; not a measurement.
{"formula": "C34H30N4O2", "space_group": "P-1", "property": "refractive index and optical absorption", "method": {"name": "r²SCAN+rVV10 by independent particles, moved to HSE06's gap, without excitons, local fields, phonons or spin–orbit coupling", "program": "dft", "known_error": "In our tests on three crystals of molecules or rare-gas atoms the refractive index was 6 to 9% too high, partly because their relaxed cells are denser than the measured ones."}, "notes": ["Local fields, which are strong in a molecule or a molecular ion, would lower the index most along its bonds, and can halve the birefringence, though they hardly changed a carbonate's.", "The onsets rest on HSE06's gap, which is too narrow in such crystals, and leave out excitons, which lower a real edge and so take back much of that error, or reverse it. In our two tests, that gap lay 0.3 and 0.4 eV above the measured edge of absorption.", "Coordinates of k are in the reciprocal axes of the conventional cell.", "The remaining notes are on the crystal's structure and ground state.", "In a crystal of molecules, the gap in r²SCAN+rVV10 was typically 35 to 45% narrower than by G₀W₀ in our tests."], "structure": {"cell": {"a": 8.831, "b": 9.148, "c": 9.696, "alpha": 73.89, "beta": 69.82, "gamma": 62.11}, "sites": [["C", "2i", 0.0091, 0.0332, 0.1778], ["C", "2i", 0.0692, 0.4898, 0.7869], ["C", "2i", 0.0847, 0.9402, 0.2962], ["C", "2i", 0.077, 0.4083, 0.6815], ["C", "2i", 0.0946, 0.1238, 0.0684], ["C", "2i", 0.1514, 0.7804, 0.4949], ["C", "2i", 0.2236, 0.483, 0.8018], ["C", "2i", 0.2416, 0.9408, 0.3023], ["C", "2i", 0.2512, 0.1228, 0.0759], ["C", "2i", 0.2405, 0.3134, 0.5933], ["C", "2i", 0.3275, 0.0313, 0.1934], ["C", "2i", 0.3449, 0.5968, 0.0927], ["C", "2i", 0.3857, 0.3936, 0.7101], ["C", "2i", 0.3968, 0.307, 0.6071], ["C", "2i", 0.413, 0.4233, 0.1259], ["C", "2i", 0.4286, 0.7982, 0.4877], ["C", "2i", 0.4314, 0.6734, 0.9675], ["H", "2i", 0.0426, 0.583, 0.3344], ["H", "2i", 0.0583, 0.4386, 0.1444], ["H", "2i", 0.0393, 0.1984, 0.9749], ["H", "2i", 0.1117, 0.9659, 0.8283], ["H", "2i", 0.1503, 0.6971, 0.5986], ["H", "2i", 0.1427, 0.2071, 0.522], ["H", "2i", 0.2189, 0.5474, 0.8826], ["H", "2i", 0.2242, 0.6736, 0.1645], ["H", "2i", 0.3128, 0.196, -0.0119], ["H", "2i", 0.3455, 0.3638, 0.2238], ["H", "2i", 0.3773, 0.8088, 0.9447], ["H", "2i", 0.4042, 0.7347, 0.6015], ["H", "2i", 0.4484, 0.0301, 0.1994], ["H", "2i", 0.4296, 0.9152, 0.4942], ["H", "2i", 0.5059, 0.3883, 0.7216], ["O", "2i", 0.2544, 0.2266, 0.4944], ["N", "2i", 0.0317, 0.8382, 0.4192], ["N", "2i", 0.2796, 0.8378, 0.4313]], "relaxed_in": "r²SCAN+rVV10", "starting_structure": "a measured one from the Crystallography Open Database"}, "values": {"refractive_index_at_long_wavelengths": 1.8, "electronic_permittivity": 3.23, "refractive_index_at_589_nm": 1.85, "refractive_index_at_589_nm_by_polarisation": {"at 28° from b": 1.75, "at 25° from c": 1.88, "at 30° from a": 1.91}, "birefringence_at_long_wavelengths": 0.145, "birefringence_at_589_nm": 0.162, "abbe_number": 22, "onset_of_direct_absorption_at_1_per_μm_eV": 4.48, "onset_above_band_gap_eV": 0.05, "onset_of_direct_absorption_at_10_per_μm_eV": 4.83, "direct_absorption_at_589_nm_per_μm": 0, "efficiency_of_an_ideal_solar_cell_0.5_μm_thick_by_direct_absorption_percent": 0.0}, "ground_state": {"method": "r²SCAN+rVV10", "program": "dft", "energy_above_hull_meV_per_atom": 167, "magnetic_order": "none"}, "notes_on_the_results": {"notes": ["Every transition is moved up by 0.81 eV, which makes the least direct gap 4.48 eV, as in HSE06. The band gap in HSE06 is 4.42 eV, and without phonons nothing is absorbed between the two.", "The transition across r²SCAN+rVV10's least direct gap, at a point near k = (0.58, 0.07, 0.41), is weak: its Kane energy 2|p|²/m is 0.22 eV, as a mean over polarisations. The first transition at that point whose mean Kane energy is 1 eV or more lies 0.56 eV higher.", "Some polarisation reaches 1 per μm at 4.48 eV, and at 4.57 eV all of them do, a spread of 0.09 eV. The first polarisation lies at 43° from c and the last at 29° from a, 86° apart.", "Up to 11 eV, the mean ε₂, smoothed by 0.1 eV, has peaks of 4.3 at 5.4 eV, 6.4 at 6.1 eV and 1.8 at 8.7 eV.", "The remaining notes are on the crystal's structure and ground state.", "Its volume ends 5% smaller than in the measured structure from which it began. The calculation leaves out thermal and zero-point expansion."]}, "run_times": {"this_property": ["HSE06 single point with band energies (70 atoms, 12 k-points, bands at 7 k-points): 26 s on 32 vCPUs (AMD EPYC).", "r²SCAN+rVV10 single point with independent-particle optics (70 atoms, 36 k-points, 260 bands, k·p interpolation between the k-points): 46 s on 16 vCPUs (AMD EPYC).", "r²SCAN+rVV10 single point with independent-particle optics (70 atoms, 36 k-points, 1 k-point for the optics, 103 empty bands): 28 s on 16 vCPUs (AMD EPYC).", "Together these used 34 vCPU-minutes."]}}